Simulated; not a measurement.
{"formula": "Y3Ga5TiO14", "space_group": "P321", "property": "refractive index and optical absorption", "method": {"name": "r²SCAN by independent particles, moved to HSE06's gap, without excitons, local fields, phonons or spin–orbit coupling", "program": "dft", "known_error": "In our tests on 54 crystals with direct gaps over 1.2 eV, it missed the refractive index measured below the gap by 3% on average, while Abbe numbers were about a quarter too high, and absorption near the edge was often only half the measured."}, "notes": ["The onsets share the error of HSE06's gap. In our tests on 35 oxides of early transition metals to which it gave over 4 eV, HSE06's gap was always wider than the measured one, mostly an edge of absorption, by 1.0 eV on average.", "The remaining notes are on the crystal's structure and ground state.", "In a wide-gap oxide of Ti, V, Nb, Ta, Mo or W, the gap in r²SCAN is typically 0 to 15% below the measured edge of absorption, by our tests."], "structure": {"cell": {"a": 7.952, "c": 5.037}, "sites": [["Y", "3e", 0.422, 0, 0], ["Ga", "2d", "1/3", "2/3", 0.4629], ["Ga", "3f", 0.76, 0, 0.5], ["Ti", "1a", 0, 0, 0], ["O", "2d", "1/3", "2/3", 0.8203], ["O", "6g", 0.0664, 0.2206, 0.76], ["O", "6g", 0.1334, 0.674, 0.2875]], "relaxed_in": "r²SCAN", "starting_structure": "a guess, made by putting other elements into a known structure and scaling its cell"}, "values": {"refractive_index_at_long_wavelengths": 1.91, "electronic_permittivity": 3.65, "refractive_index_at_589_nm": 1.94, "refractive_index_at_589_nm_by_polarisation": {"across c": 1.92, "along c": 1.99}, "birefringence_at_long_wavelengths": 0.065, "birefringence_at_589_nm": 0.072, "abbe_number": 40, "onset_of_direct_absorption_at_1_per_μm_eV": 4.96, "onset_above_band_gap_eV": 0.0, "onset_of_direct_absorption_at_10_per_μm_eV": 5.4, "direct_absorption_at_589_nm_per_μm": 0, "efficiency_of_an_ideal_solar_cell_0.5_μm_thick_by_direct_absorption_percent": 0.0}, "ground_state": {"method": "r²SCAN", "program": "dft", "energy_above_hull_meV_per_atom": 54, "magnetic_order": "none"}, "notes_on_the_results": {"notes": ["Every transition is moved up by 1.28 eV, which makes the least direct gap 4.96 eV, as in HSE06. That is also its band gap.", "The transition across r²SCAN's least direct gap, at Γ, is weak: its Kane energy 2|p|²/m is 0.59 eV, as a mean over polarisations (0.00 across c and 1.8 along c). The first transition at that point whose mean Kane energy is 1 eV or more lies 0.87 eV higher.", "Some polarisation reaches 1 per μm at 4.96 eV, and at 5.31 eV all of them do, a spread of 0.36 eV. By axis, it is first reached at 5.31 eV across c and 4.96 eV along c.", "Up to 12 eV, the mean ε₂, smoothed by 0.1 eV, has peaks of 1.8 at 5.7 eV and 5.2 at 9.2 eV."]}, "run_times": {"this_property": ["HSE06 single point with band energies (23 atoms, 36 k-points, bands at 2 k-points): 62 s on 16 vCPUs (AMD EPYC).", "r²SCAN single point with independent-particle optics, 2 runs (23 atoms, 72 k-points): 34 s (1 k-point for the optics, 58 empty bands) and 11 min (83 empty bands, k·p interpolation between the k-points) on 4 vCPUs (AMD EPYC).", "Together these used 62 vCPU-minutes."]}}